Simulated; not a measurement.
{"formula": "SrCO3", "space_group": "P2_1/m", "property": "Bader charges", "method": {"name": "r²SCAN, with Bader's analysis of the density", "program": "our DFT code", "known_error": "In our tests on over 100 crystals, our DFT code's and VASP's mean charges of an element differed by 0.01 e in the median, and by about 0.3 e at most, in perchlorates, where our DFT code's match a calculation with all the electrons."}, "notes": ["A Bader charge is not an oxidation state: in a salt it's usually smaller, and in an alloy it also counts how the atoms share the space.", "Our own script averages the atoms' charges, and gives any maximum of the density on a bond between two like atoms of a non-metal or metalloid to those atoms.", "The remaining notes are on the crystal's structure and ground state.", "The gap in r²SCAN is typically 20 to 30% too narrow, by our tests."], "caution": "The crystal's structure or ground state is in some doubt; see the notes after the results.", "values": {"mean_charges_e": {"Sr": 1.7, "C": 2.34, "O": -1.35}, "mean_basin_volumes_Å3": {"Sr": 16.7, "C": 3.4, "O": 15.5}}, "structure": {"cell": {"a": 4.298, "b": 5.081, "c": 6.419, "beta": 108.22}, "sites": [["Sr", "2e", 0.1082, 0.25, 0.2723], ["C", "2e", 0.5013, 0.25, 0.746], ["O", "2e", 0.8029, 0.25, 0.8683], ["O", "4f", 0.3554, 0.0307, 0.6785]], "relaxed_in": "r²SCAN", "starting_structure": "a guess, made by putting other elements into another crystal's structure, and relaxing or resizing it with learned potentials"}, "ground_state": {"method": "r²SCAN", "program": "our DFT code", "energy_above_hull_meV_per_atom": 18, "magnetic_order": "none"}, "notes_on_the_results": {"notes": ["The remaining notes are on the crystal's structure and ground state.", "The crystal's relaxation moved far from the starting structure.", "The crystal's relaxation began in space group P-1 with 20 atoms in the primitive cell, and ended within 0.03 Å of the higher symmetry of space group P2_1/m.", "The crystal lies 18 meV per atom above another structure of this formula, a measured one (COD 9008198) in space group Pnma."]}, "run_times": {"this_property": ["Our DFT code, r²SCAN single point with Bader charges (10 atoms, 270 k-points): 23 s on 4 vCPUs (Intel Xeon)."]}}